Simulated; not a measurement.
{"formula": "LiCrW2O8", "space_group": "C2/c", "property": "lattice thermal conductivity", "of": {"temperature_K": 600}, "method": {"name": "the phonons' Boltzmann equation with three-phonon, four-phonon and isotope scattering but none by spins, and wave-like tunnelling between branches, on forces from r²SCAN+U", "program": "The DFT code, phono3py 4.13 and FourPhonon 1.3, with our own scripts for the force constants", "known_error": "In our test of r²SCAN near 300 K on 7 crystals with such strongly damped phonons, it was typically a factor of 1.4 from the measured value, and mostly too low. None of those was a metal or a magnet, or held hydrogen."}, "notes": ["Cr and W are ordered here on sites with like surroundings, over which a real sample may mix them at random. The conductivity is the ordered model's. Scattering by disorder is left out, so the disordered alloy's may be several times lower, above all where it mixes unlike masses.", "The conductivity is a mean over directions, for the perfect lattice as it is at 0 K, whether or not that survives to this temperature.", "The force constants were fitted to the forces in 70 randomly displaced supercells, with Born charges found by perturbation theory with PBEsol+U, on the crystal as relaxed in that, with a U of 2.8 eV on Cr and 6.2 eV on W.", "The forces are those of the antiferromagnetic state that was calculated, at 0 K. Heat that the spins carry is left out, and so is their scattering of phonons. That scattering would lower the lattice's part, above all where the spins are disordered. In our test at 300 K, MnF₂, MnO and MnTe, and NiO and Fe₂O₃ with a U, came out at 0.7 to 1.4 times their measured conductivities, but Cr₂O₃ at 3.4 times.", "The strongest bonds set the cubic forces' share, which says little of a loosely held atom.", "The carriers' medians are weighted by the heat that each mode carries, and that of the free path needn't be the product of the other two. These medians follow whichever modes still carry the heat, so more scattering can raise them.", "Branches are counted from the lowest at each wavevector.", "The phonons' mesh has 270 wavevectors, and a listed mode's share of the heat is that of all its equivalent wavevectors together. The modes nearest Γ also stand for the longer waves that the mesh misses, so their shares, and those of the lowest frequencies, depend on the mesh.", "Tunnelling between branches is in the conductivity, and is left out of the shares of the heat and of the medians.", "The heat capacity and the diffusivity too are the vibrations' alone.", "Wavevectors q are in the reciprocal axes of the conventional cell. After ≡ comes the shortest equivalent one.", "The values leave out spin–orbit coupling.", "The remaining notes are on the crystal's structure and ground state.", "In our tests on oxides, the gap in r²SCAN with a U missed measured ones by 0.5 eV on average, and was about as often too wide as too narrow.", "r²SCAN+U can choose the wrong magnetic order, or give one to a crystal that really has none."], "caution": "Some of these results are doubtful; see the notes after them.", "structure": {"cell": {"a": 9.236, "b": 11.37, "c": 4.888, "beta": 90.41}, "sites": [["Li", "4e", 0, 0.1541, 0.25], ["Cr", "4e", 0, 0.6749, 0.25], ["W", "8f", 0.2494, 0.4086, 0.2597], ["O", "8f", 0.1183, 0.3187, 0.085], ["O", "8f", 0.1228, 0.1955, 0.6048], ["O", "8f", 0.135, 0.4399, 0.5815], ["O", "8f", 0.1465, 0.0476, 0.051]], "relaxed_in": "r²SCAN+U (U = 1 eV on Cr and 3 eV on W)", "starting_structure": "a calculated one from the Materials Project"}, "values": {"conductivity_W_per_m_K": 2.8, "conductivity_by_axis_W_per_m_K": {"a": 2.5, "b": 2.1, "c": 3.8}, "isotopically_pure_conductivity_W_per_m_K": 2.8, "conductivity_in_100_nm_grains_W_per_m_K": 2.4, "conductivity_by_axis_within_one_100_nm_grain_W_per_m_K": {"a": 2.2, "b": 1.8, "c": 3.3}, "frequency_below_which_heat_is_carried_in_100_nm_grains_cm-1": {"50%": 72, "90%": 403}, "percent_of_heat_by_the_lowest_three_branches_in_100_nm_grains": 66, "lattice_thermal_diffusivity_mm2_per_s": 0.8, "isochoric_heat_capacity_MJ_per_m3_K": 3.51, "heat_carriers": {"median_free_path_nm": 14, "median_speed_km_per_s": 2.8, "median_lifetime_ps": 4.4, "percent_of_heat_capacity_that_carries_half_the_heat": 0.83}, "frequency_below_which_heat_is_carried_cm-1": {"50%": 65, "90%": 355}, "percent_of_heat_by_frequency_cm-1": {"0 to 100": 75, "100 to 200": 10, "200 to 300": 3, "300 to 400": 3, "400 to 500": 2, "500 to 600": 1, "600 to 700": 2, "over 700": 4}, "percent_of_heat_by_branch": {"1": 26, "2": 27, "3": 17, "4": 4, "5": 3, "6": 2, "7 to 72": 20}, "modes_that_carry_the_most_heat": [{"branch": 2, "at": "q = (0, 0, 1/9)", "equivalent_wavevectors": 2, "frequency_cm-1": 26, "speed_km_per_s": 3.4, "lifetime_ps": 31, "percent_of_heat": 3.4}, {"branch": 3, "at": "q = (0, 0, 1/9)", "equivalent_wavevectors": 2, "frequency_cm-1": 46, "speed_km_per_s": 5.9, "lifetime_ps": 8.5, "percent_of_heat": 2.7}, {"branch": 2, "at": "q = (0, 1/3, 0)", "equivalent_wavevectors": 2, "frequency_cm-1": 35, "speed_km_per_s": 3.4, "lifetime_ps": 16, "percent_of_heat": 2.4}, {"branch": 1, "at": "q = (1/5, 1/3, 0)", "equivalent_wavevectors": 4, "frequency_cm-1": 35, "speed_km_per_s": 2.8, "lifetime_ps": 15, "percent_of_heat": 2.2}, {"branch": 2, "at": "q = (1/5, 0, 1/9)", "equivalent_wavevectors": 2, "frequency_cm-1": 32, "speed_km_per_s": 3.0, "lifetime_ps": 30, "percent_of_heat": 2.2}, {"branch": 1, "at": "q = (1/5, 0, −1/9)", "equivalent_wavevectors": 2, "frequency_cm-1": 34, "speed_km_per_s": 3.1, "lifetime_ps": 23, "percent_of_heat": 1.8}, {"branch": 3, "at": "q = (0, 1/3, 1/9)", "equivalent_wavevectors": 4, "frequency_cm-1": 67, "speed_km_per_s": 4.8, "lifetime_ps": 3.8, "percent_of_heat": 1.7}, {"branch": 3, "at": "q = (1/5, 0, 0)", "equivalent_wavevectors": 2, "frequency_cm-1": 38, "speed_km_per_s": 5.1, "lifetime_ps": 7.3, "percent_of_heat": 1.6}], "heat_capacity_weighted_anharmonic_linewidth_percent_of_frequency": 5.9, "that_linewidth_without_four_phonon_scattering_percent": 3.1, "cubic_forces_at_classical_thermal_displacements_percent_of_harmonic": 19, "four_phonon_percent_of_heat_carrying_phonons_scattering": 13, "tunnelling_percent_of_conductivity": 24}, "ground_state": {"method": "r²SCAN+U", "program": "dft", "energy_above_hull_meV_per_atom": 0, "magnetic_order": "antiferromagnetic"}, "notes_on_the_results": {"notes": ["The conductivity would be 15% higher without four-phonon scattering, and unchanged in the relaxation-time approximation.", "Our own correction for the longest sound waves, which phono3py's mesh samples poorly, gives 11% of the conductivity.", "The grains' walls are taken to scatter every phonon. The conductivity in grains includes 0.67 W/(m K) of tunnelling, which was calculated again with the walls' scattering added to the modes' widths. The values by axis within one grain include tunnelling.", "Tunnelling isn't calculated again for the mean values without four-phonon scattering and with one isotope of each element, but is held at 0.67 W/(m K).", "By the fitted force constants, the lowest optical mode at Γ is 94 cm⁻¹, moving the atoms mostly along b, with 81% of its kinetic energy on W and 15% on O; and the lowest mode of the waves that double the cell, at the zone-boundary point q = (1, 0, 0) ≡ (0, 1, 0), is 53 cm⁻¹, moving the atoms mostly along a, with 78% of its kinetic energy on W and 13% on O. A mode can be low because its atoms are heavy, so these shares needn't show which atom is held most loosely.", "At 600 K its phonons are strongly damped. Heat then also shifts their frequencies, which is left out, and can change the value by a third or more.", "A separate calculation of its harmonic spectrum, by frozen waves, found no imaginary mode at its own wavevectors."]}, "run_times": {"this_property": ["Drawing of randomly displaced supercells: 3 s on 4 vCPUs (AMD EPYC).", "r²SCAN+U single point, 74 runs (spin-polarised): from 13 s (72 atoms, 4 k-points) to 59 s (120 atoms, 2×2×2 k-mesh) on 16 vCPUs (AMD EPYC), summing to 33 min.", "PBEsol+U single point (24 atoms, 45 k-points, spin-polarised): 30 s on 4 vCPUs (AMD EPYC).", "PBEsol+U single point (24 atoms, 168 k-points, spin-polarised): 23 s on 16 vCPUs (AMD EPYC).", "PBEsol+U relaxation (24 atoms, 45 k-points, spin-polarised, 7 steps): 21 s on 16 vCPUs (AMD EPYC).", "PBEsol+U single point with band energies, 2 runs (24 atoms, 168 k-points, spin-polarised): 27 s (bands at 22 k-points) and 40 s (bands at 84 k-points) on 16 vCPUs (AMD EPYC).", "PBEsol+U DFPT permittivity and Born charges with their ground state (24 atoms, 54 k-points, further k-points of its own for the field's response, spin-polarised): 62 s on 16 vCPUs (AMD EPYC).", "phono3py and FourPhonon, phonon Boltzmann transport with three-phonon scattering and randomly sampled four-phonon processes, after a fit of force constants to given forces (24 atoms, 270 three-phonon q-points): 11 min on 16 vCPUs (AMD EPYC).", "Together these used 13 vCPU-hours."]}}